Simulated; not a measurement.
{"formula": "Ca2Sb", "space_group": "I4/mmm", "property": "refractive index and optical absorption", "method": {"name": "r²SCAN+rVV10 by independent particles, moved to HSE06's gap, without excitons, local fields, phonons or spin–orbit coupling", "program": "dft", "known_error": "In our tests on 54 crystals with direct gaps over 1.2 eV, it missed the refractive index measured below the gap by 3% on average, while Abbe numbers were about a quarter too high, and absorption near the edge was often only half the measured."}, "notes": ["Coordinates of k are in the reciprocal axes of the conventional cell.", "The remaining notes are on the crystal's structure and ground state.", "The ground state's two gaps alone don't show whether spin–orbit coupling has inverted the bands."], "caution": "Some of these results are doubtful; see the notes after them.", "structure": {"cell": {"a": 4.742, "c": 16.643}, "sites": [["Ca", "4c", 0, 0.5, 0], ["Ca", "4e", 0, 0, 0.1751], ["Sb", "4e", 0, 0, 0.3644]], "relaxed_in": "r²SCAN+rVV10", "starting_structure": "a calculated one from the Materials Project"}, "values": {"refractive_index_at_long_wavelengths": 3.27, "electronic_permittivity": 10.7, "refractive_index_at_589_nm": 3.0, "refractive_index_at_589_nm_by_polarisation": {"across c": 3.39, "along c": 2.25}, "birefringence_at_long_wavelengths": 0.287, "birefringence_at_589_nm": 1.141, "abbe_number": null, "onset_of_direct_absorption_at_1_per_μm_eV": 0.64, "onset_above_band_gap_eV": 0.2, "onset_of_direct_absorption_at_10_per_μm_eV": 1.71, "direct_absorption_at_589_nm_per_μm": 24, "efficiency_of_an_ideal_solar_cell_0.5_μm_thick_by_direct_absorption_percent": 9.9}, "ground_state": {"method": "r²SCAN+rVV10", "program": "dft", "energy_above_hull_meV_per_atom": 0, "magnetic_order": "none"}, "notes_on_the_results": {"notes": ["Every transition is moved up by 0.44 eV, which makes the least direct gap 0.62 eV, as in HSE06. The band gap in HSE06 is 0.43 eV, and without phonons nothing is absorbed between the two.", "The transition across r²SCAN+rVV10's least direct gap, at the zone-boundary point k = (0.5, 0.5, 0.5), is weak: its Kane energy 2|p|²/m is 0.03 eV, as a mean over polarisations (0.00 across c and 0.08 along c). The first transition at that point whose mean Kane energy is 1 eV or more lies 2.42 eV higher.", "Some polarisation reaches 1 per μm at 0.62 eV, and at 0.98 eV all of them do, a spread of 0.35 eV. By axis, it is first reached at 0.98 eV across c and 0.62 eV along c.", "Up to 8 eV, the mean ε₂, smoothed, has peaks of 7.0 at 2.0 eV and 18 at 3.5 eV.", "Light of 589 nm lies above the direct gap, so the index there is the real part of a complex one, which we haven't tested and which can change fast with the wavelength. The mean index doesn't rise from 656 nm to 486, where it is 3.61 and 3.27, so it has no Abbe number.", "Sunlight (AM1.5G) offers 66.8 mA/cm² above the band gap of 0.43 eV, of which a film 500 nm thick on a mirror, with no reflection at its front, absorbs 60.0. With only the radiative loss of a perfect absorber with that gap, a film's efficiency would be 9.9%. That is as uncertain as the absorption near the edge.", "The shift exceeds the gap that it corrects, so the strength of the absorption near the edge is uncertain. If p, d or f levels of Sb form a band edge, spin–orbit coupling mixes them, which can brighten a weak or forbidden transition, though not one that parity forbids, and can shrink the spread between polarisations.", "The onsets share the error of HSE06's gap. In our tests on 27 semiconductors to which it gave under 1 eV, HSE06 missed the measured gap by 0.2 eV on average.", "The remaining notes are on the crystal's structure and ground state.", "In r²SCAN+rVV10, a gap as narrow as this crystal's is often half the real one, or less."]}, "run_times": {"this_property": ["HSE06 single point with band energies, 2 runs (6 atoms, 72 k-points): 27 s (bands at 2 k-points) and 33 s (bands at 3 k-points) on 16 vCPUs (AMD EPYC).", "r²SCAN+rVV10 single point with independent-particle optics, 2 runs (6 atoms, 243 k-points): 18 s (1 k-point for the optics, 29 empty bands) and 2.2 min (54 empty bands) on 4 vCPUs (Intel Xeon).", "Together these used 26 vCPU-minutes."]}}